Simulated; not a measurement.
{"formula": "La2FeZnN", "space_group": "P4/mmm", "property": "Bader charges", "method": {"name": "r²SCAN, with Bader's analysis of the density", "program": "our DFT code", "known_error": "In our tests on over 100 crystals, our DFT code's and VASP's mean charges of an element differed by 0.01 e in the median, and by about 0.3 e at most, in perchlorates, where our DFT code's match a calculation with all the electrons."}, "notes": ["A Bader charge is not an oxidation state: in a salt it's usually smaller, and in an alloy it also counts how the atoms share the space.", "Our own script averages the atoms' charges, and gives any maximum of the density on a bond between two like atoms of a non-metal or metalloid to those atoms.", "Electrons between the atoms, as in an electride, count as an atom's unless the density has a maximum there.", "The remaining notes are on the crystal's structure and ground state.", "r²SCAN can give a metal moments that are too large, or that the real one lacks, and can choose the wrong order.", "r²SCAN puts the magnetic metals Cr, Fe and Co too low in energy beside many of their compounds, so this crystal's energy above the hull may be too high."], "values": {"mean_charges_e": {"La": 1.33, "Fe": 0.11, "Zn": -1.12, "N": -1.65}, "mean_basin_volumes_Å3": {"La": 23.3, "Fe": 17.8, "Zn": 26.9, "N": 12.9}}, "structure": {"cell": {"a": 5.317, "c": 3.681}, "sites": [["La", "2e", 0, 0.5, 0.5], ["Fe", "1a", 0, 0, 0], ["Zn", "1c", 0.5, 0.5, 0], ["N", "1b", 0, 0, 0.5]], "relaxed_in": "r²SCAN", "starting_structure": "a calculated one from the Alexandria database"}, "ground_state": {"method": "r²SCAN", "program": "our DFT code", "energy_above_hull_meV_per_atom": 79, "magnetic_order": "antiferromagnetic"}, "run_times": {"this_property": ["Our DFT code, r²SCAN single point with Bader charges (10 atoms, 490 k-points, spin-polarised): 15 s on 16 vCPUs (AMD EPYC)."]}}